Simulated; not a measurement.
{"formula": "Mg3GeTe4", "space_group": "I-42m", "property": "orbital make-up of the electronic states", "method": {"name": "r²SCAN+rVV10, with Löwdin's projections of the states", "program": "our DFT code", "known_error": "In our tests on 61 crystals, our DFT code and VASP agreed within 0.05 eV on a centre and 1 point on a share nine times in ten, but another choice of orbitals often changes a share by 10 to 60% of itself, and typically moves a centre by 0.1 eV, or by 0.3 for an early metal's d and 0.7 for a metal's p."}, "notes": ["Our DFT code projects the states on free atoms' orbitals, made orthogonal by Löwdin's method, and our own script averages over energy, so counts and shares are approximate.", "A shell's centre is the mean energy of the middle 80% of its filled states, over all its element's atoms, and its marks are the means around their 10% and 90% points. Its count includes its share of the bonds, so a formally empty shell has one too.", "Energies are from the valence-band top, and states are counted down to −17 eV. A shell may have gaps between its marks, so its centre is a mean and needn't be a level. Weight in a distant band can pull a mark far out, and the centre too.", "The shares of the highest filled and the lowest empty state are means over any states that are degenerate with them. Those within 0.3 eV can differ, since a flatter band nearby can outweigh that state.", "The rest of the states lies in shells that aren't named, such as most elements' outer s, or in no orbital, as between the atoms. Most metals' empty p shells aren't projected on, so their neighbours' counts and shares take in part of that weight.", "These states are calculated without spin–orbit coupling, which would split Te 5p.", "The remaining notes are on the crystal's structure and ground state.", "The gap in r²SCAN+rVV10 is typically 20 to 30% too narrow, by our tests."], "values": {"filled_shells": {"Ge 4s": {"electrons_per_atom": 2.0, "centre_eV": -7.22, "lower_mark_eV": -11.2, "upper_mark_eV": -0.4}, "Ge 4p": {"electrons_per_atom": 2.0, "centre_eV": null, "lower_mark_eV": null, "upper_mark_eV": -2.3}, "Te 5s": {"electrons_per_atom": 1.8, "centre_eV": -11.27, "lower_mark_eV": -11.7, "upper_mark_eV": -9.8}, "Te 5p": {"electrons_per_atom": 5.1, "centre_eV": -2.73, "lower_mark_eV": -4.2, "upper_mark_eV": -1.3}}, "shares_within_0.3_eV_of_the_valence_band_top_percent": {"Te 5p": 75, "Ge 4s": 19, "Te 5s": 1, "Ge 4p": 1, "the rest": 4}, "shares_within_0.3_eV_of_the_conduction_band_bottom_percent": {"Ge 4p": 49, "Te 5p": 15, "Te 5s": 4, "the rest": 32}, "shares_of_the_highest_filled_state_percent": {"Te 5p": 77, "Ge 4s": 19, "Te 5s": 1, "the rest": 3}, "shares_of_the_lowest_empty_state_percent": {"Ge 4p": 51, "Te 5p": 14, "Te 5s": 3, "the rest": 31}}, "structure": {"cell": {"a": 6.502, "c": 13.019}, "sites": [["Mg", "2a", 0, 0, 0], ["Mg", "4d", 0, 0.5, 0.25], ["Ge", "2b", 0, 0, 0.5], ["Te", "8i", 0.2424, 0.2424, 0.1282]], "relaxed_in": "r²SCAN+rVV10", "starting_structure": "a calculated one from the Alexandria database"}, "ground_state": {"method": "r²SCAN+rVV10", "program": "our DFT code", "energy_above_hull_meV_per_atom": 115, "magnetic_order": "none"}, "notes_on_the_results": {"notes": ["Part of Ge 4p lies far down, among the s bands, which pull its lower mark down to −9.7 eV, and can pull its centre too, which comes out at −3.71 eV, so neither is given as a value."]}, "run_times": {"this_property": ["Our DFT code, r²SCAN+rVV10 single point with density of states (8 atoms, 5×5×5 k-mesh, 10×10×10 k-mesh for the density of states): 23 s on 16 vCPUs (AMD EPYC)."]}}